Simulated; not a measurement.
{"property": "how strain changes a point defect's energies", "host": "rock-salt TaC", "formula": "TaC", "defect": "P on a site of Ta", "symbol": "P_Ta", "method": "Plane-wave PAW DFT, in a supercell of 128 sites with 6×6×6 k-points, Methfessel–Paxton smearing of 0.2 eV and the defect's own symmetry, at 0 K and without vibrations, dispersion or spin–orbit coupling. It started on that site and was rattled and relaxed, and no other site was searched. PBEsol relaxed the atoms to 0.005 eV/Å without strain, and to 0.01 at each strain of the series. r²SCAN and RPBE each moved the atoms again, without strain. Each method has its own lattice and elastic constants, and its cutoff's middle is 390 eV in PBEsol, 450 eV in r²SCAN and 390 eV in RPBE. Each relaxed cell was searched for lower electronic states of that symmetry. A strained one starts from the unstrained structure and magnetic order, so another form may come lower under strain. Dipoles come from the stress less the perfect supercell's, averaged over the defect's own symmetry.", "known_error": "On about 4×4×4 k-points the main method (PBEsol, or RPBE in Fe, Co and Ni) missed 63 measured volumes of solutes and vacancies in elemental metals by just over 25% of their mean size on average, with every clear sign right, which narrowly fails a mark that was set beforehand. It was worst in iron and for both vacancies that were checked, whose contractions came out about twice the measured ones. No compound was checked. The series' departures from straight lines depend on the k-mesh, and are unsure.", "definitions": "Strain and stress are positive in tension. The conventional cell's a lies along x and its b in the plane of x and y, and tensors are listed as xx, yy, zz, yz, xz and xy. The elastic dipole is minus the formation energy's slope in the strain, with the atoms' chemical potentials fixed. The relaxation volume is that energy's slope in the pressure, where 1 Å³ is 6.24 meV/GPa. It's the crystal's change of volume at a fixed number of sites. An atom's listed neighbours are only its nearest, and may leave out bonds that are over about a tenth longer. Under biaxial strain the crystal is a film on the named plane with a free face, and under uniaxial stress a bar along the named direction with free sides, both by linear elasticity.", "notes": [], "host_crystal": {"space_group": "Fm-3m", "a_b_c_Å": {"PBEsol": [4.439, 4.439, 4.439], "r²SCAN": [4.462, 4.462, 4.462], "RPBE": [4.495, 4.495, 4.495]}, "volume_per_atom_Å3": {"PBEsol": 10.93, "r²SCAN": 11.1, "RPBE": 11.36}, "bulk_modulus_GPa": {"PBEsol": 341, "r²SCAN": 336, "RPBE": 310}, "elastic_constants_in_PBEsol_GPa": {"C11": 774, "C12": 125, "C44": 185}}, "structure_in_PBEsol": {"point_group_within_0.04_Å": "m-3m", "in_words": "One P has 6 C at 2.07 Å, and lies on a site of Ta, which in the perfect crystal has 6 neighbours at a mean 2.22 Å.", "nearest_atoms_Å": ["P 0.00 0.00 0.00", "C 2.07 0.00 0.00", "C 0.00 0.00 -2.07", "C 0.00 0.00 2.07", "C 0.00 -2.07 0.00", "C 0.00 2.07 0.00", "C -2.07 0.00 0.00"]}, "Bader_charges_and_volumes_in_PBEsol": "P +1.18 e and 8.8 Å³; the perfect host's C -1.86 e and 10.9 Å³; the perfect host's Ta +1.86 e and 10.9 Å³", "elastic_dipole_eV": {"PBEsol": [-6.9, -6.9, -6.9, 0.0, 0.0, 0.0], "r²SCAN": [-6.4, -6.4, -6.4, 0.0, 0.0, 0.0], "RPBE": [-6.0, -6.0, -6.0, 0.0, 0.0, 0.0]}, "relaxation_volume_Å3": {"PBEsol": -3.2, "r²SCAN": -3.0, "RPBE": -3.1}, "slopes_of_the_formation_energy": {"meV_per_%_of_biaxial_strain": {"(0 0 1)": {"PBEsol": 116, "r²SCAN": 105, "RPBE": 99}}, "meV_per_%_of_strain_under_uniaxial_stress": {"[1 0 0]": {"PBEsol": 50, "r²SCAN": 45, "RPBE": 42}}}, "agreement_of_the_methods": "Each of the defect's volumes and slopes has 3 methods. Of the 3 that aren't close to zero, they agree on every sign, and their range is a median 14% of the largest size.", "series_in_PBEsol": {"hydrostatic_pressure": {"volume_change_%": [-1.5, 0.0, 1.5], "pressure_GPa": [5.29, 0.0, -4.95], "defect": {"change_in_formation_energy_meV": [-110, 0, 97], "mean_distance_from_P_to_its_6_nearest_C_Å": [2.052, 2.068, 2.085]}}, "biaxial_strain_on_(0 0 1)": {"strain_%": [-2.0, -1.0, 0.0, 1.0, 2.0], "stress_GPa": [-19.39, -9.12, 0.0, 8.07, 15.18], "volume_change_per_unit_strain": 1.68, "defect": {"change_in_formation_energy_meV": [-312, -134, 0, 101, 177], "mean_distance_from_P_to_its_6_nearest_C_Å": [2.027, 2.048, 2.068, 2.087, 2.105]}}, "uniaxial_stress_along_[1 0 0]": {"strain_%": [-1.0, 0.0, 1.0], "stress_GPa": [-7.78, 0.0, 7.0], "volume_change_per_unit_strain": 0.72, "defect": {"change_in_formation_energy_meV": [-57, 0, 42], "mean_distance_from_P_to_its_6_nearest_C_Å": [2.059, 2.068, 2.076]}}}, "run_times": ["PBEsol relaxation, in the DFT code (128 atoms): 348 s on 32 vCPUs (Intel Xeon).", "PBEsol relaxation and search for lower states of the perfect supercell, in the DFT code (128 atoms): 142 s on 32 vCPUs (Intel Xeon).", "PBEsol relaxation and search for lower states, in the DFT code (128 atoms): 694 s on 32 vCPUs (AMD EPYC).", "PBEsol relaxations and searches for lower states under strain of the perfect supercell, in the DFT code, 3 runs (128 atoms): 517 to 1,836 s each on 32 vCPUs (AMD EPYC, Intel Xeon).", "PBEsol relaxations and searches for lower states under strain, in the DFT code, 3 runs (128 atoms): 1,112 to 3,314 s each on 32 vCPUs (AMD EPYC, Intel Xeon).", "r²SCAN relaxation and search for lower states of the perfect supercell, in the DFT code (128 atoms): 193 s on 32 vCPUs (AMD EPYC).", "r²SCAN relaxation and search for lower states, in the DFT code (128 atoms): 843 s on 32 vCPUs (AMD EPYC).", "RPBE relaxation and search for lower states of the perfect supercell, in the DFT code (128 atoms): 167 s on 32 vCPUs (Intel Xeon).", "RPBE relaxation and search for lower states, in the DFT code (128 atoms): 528 s on 32 vCPUs (AMD EPYC 9755)."]}